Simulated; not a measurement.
{"formula": "Na2CaI2Br2", "space_group": "C2/m", "property": "spin–orbit splittings at the band edges", "method": {"name": "r²SCAN with spin–orbit coupling", "program": "dft", "known_error": "In our tests on 11 semiconductors with no atom heavier than tellurium, r²SCAN's split-off energies were typically 5% under the measured ones (in Carrier and Wei, arXiv:cond-mat/0403409), while its gaps are usually too narrow, and its spin splittings have had only one test against measurement (Sakano et al., arXiv:1205.3005)."}, "notes": ["The bands, and so the gap, were made self-consistent with spin–orbit coupling, with no atom moved.", "The crystal has an inversion, which with time reversal keeps every level twofold, so no band's spins are split.", "Coordinates of k are in the reciprocal axes of the conventional cell.", "The remaining notes are on the crystal's structure and ground state.", "The gap of a halide in r²SCAN+rVV10 is typically 25 to 35% too narrow, by our tests.", "With spin–orbit coupling a gap in r²SCAN+rVV10 is usually too narrow, so it needn't be nearer the real one than the gap without."], "values": {"r²SCAN_gap_without_the_coupling_eV": 3.84, "r²SCAN_gap_with_the_coupling_eV": 3.64, "valence_top_at": "Γ", "conduction_bottom_at": "zone-boundary point k = (1, 0, 0)", "valence_spin_splitting_meV": 0, "valence_spin_splitting_coefficient_α_eV_Å": 0, "conduction_spin_splitting_meV": 0, "conduction_spin_splitting_coefficient_α_eV_Å": 0}, "structure": {"cell": {"a": 15.323, "b": 4.287, "c": 7.672, "beta": 114.38}, "sites": [["Na", "4i", 0.2747, 0, 0.2789], ["Ca", "2a", 0, 0, 0], ["I", "4i", 0.1129, 0, 0.4318], ["Br", "4i", 0.3681, 0, 0.0098]], "relaxed_in": "r²SCAN+rVV10", "starting_structure": "a calculated one from the Alexandria database"}, "ground_state": {"method": "r²SCAN+rVV10", "program": "dft", "energy_above_hull_meV_per_atom": 57, "magnetic_order": "none"}, "notes_on_the_results": {"notes": ["Without the coupling, neither edge is a threefold level that lies clear of the other bands, so no split-off energy is given."]}, "run_times": {"this_property": ["r²SCAN single point, 2 runs (7 atoms): 10 s (48 k-points) and 16 s (200 k-points) on 4 vCPUs (Intel Xeon).", "r²SCAN single point with band energies, 3 runs (7 atoms, 48 k-points): from 12 s (bands at 26 k-points) to 27 s (bands at 92 k-points) on 4 vCPUs (Intel Xeon), summing to 51 s.", "r²SCAN+SOC single point with band energies (7 atoms, 48 k-points, with a search for the band edges over many further k-points): 14 s on 16 vCPUs (Intel Xeon).", "Together these used 8.9 vCPU-minutes."]}}